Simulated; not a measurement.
{"formula": "CuNiSe4", "space_group": "C2/m", "property": "Bader charges", "method": {"name": "r²SCAN, with Bader's analysis of the density", "program": "our DFT code", "known_error": "In our tests on over 100 crystals, our DFT code's and VASP's mean charges of an element differed by 0.01 e in the median, and by about 0.3 e at most, in perchlorates, where our DFT code's match a calculation with all the electrons."}, "notes": ["Sites are numbered by element in the order of the structure's list, and are given only where an element's atoms differ by 0.05 e or more.", "A Bader charge is not an oxidation state: in a salt it's usually smaller, and in an alloy it also counts how the atoms share the space.", "Our own script averages the atoms' charges, and gives any maximum of the density on a bond between two like atoms of a non-metal or metalloid to those atoms.", "Electrons between the atoms, as in an electride, count as an atom's unless the density has a maximum there."], "structure": {"cell": {"a": 11.412, "b": 3.605, "c": 6.361, "beta": 121.97}, "sites": [["Cu", "2a", 0, 0, 0], ["Ni", "2d", 0, 0.5, 0.5], ["Se", "4i", 0.1182, 0, 0.4384], ["Se", "4i", 0.3566, 0, 0.0576]], "relaxed_in": "r²SCAN", "starting_structure": "a calculated one from the Alexandria database"}, "values": {"mean_charges_e": {"Cu": 0.48, "Ni": 0.49, "Se": -0.24}, "charges_of_unlike_sites_e": {"Se1": -0.29, "Se2": -0.19}, "mean_basin_volumes_Å3": {"Cu": 11.9, "Ni": 10.6, "Se": 22.1}}, "ground_state": {"method": "r²SCAN", "program": "our DFT code", "energy_above_hull_meV_per_atom": 66, "magnetic_order": "none"}, "notes_on_the_results": {"notes": ["The remaining notes are on the crystal's structure and ground state.", "Another structure of this formula, one built by analogy with a form of CuMnSe₄, in space group P2_1/c, lies 65 meV per atom below the crystal."]}, "run_times": {"this_property": ["Our DFT code, r²SCAN single point with Bader charges (6 atoms, 864 k-points): 51 s on 4 vCPUs (Intel Xeon)."]}}